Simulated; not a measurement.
{"formula": "EuY3Se4", "space_group": "Pmmm", "property": "band gap", "method": {"name": "HSE06, without phonons or spin–orbit coupling", "program": "dft", "known_error": "In our tests HSE06 left no gap in two magnets that are measured to have one of about 1 eV or more."}, "notes": ["The calculation keeps the crystal's symmetry, so it could miss a gap that needs orbitals or charges to order, or atoms to pair.", "The remaining notes are on the crystal's structure and ground state.", "r²SCAN puts Eu's filled 4f levels too high, which narrows the gap of a compound of divalent Eu or closes it, and its volume can be 5% too small.", "r²SCAN can choose the wrong magnetic order in a metal."], "values": {"band_gap_eV": 0.0}, "structure": {"cell": {"a": 4.115, "b": 5.833, "c": 8.266}, "sites": [["Eu", "1a", 0, 0, 0], ["Y", "1c", 0, 0, 0.5], ["Y", "2t", 0.5, 0.5, 0.2592], ["Se", "1e", 0, 0.5, 0], ["Se", "1g", 0, 0.5, 0.5], ["Se", "2s", 0.5, 0, 0.2582]], "relaxed_in": "r²SCAN", "starting_structure": "a calculated one, made by putting other elements into a structure from the Materials Project or the Crystallography Open Database and relaxing it with the learned potential PET-OMat"}, "ground_state": {"method": "r²SCAN", "program": "dft", "energy_above_hull_meV_per_atom": 12, "band_gap_eV": 0.0, "magnetic_order": "antiferromagnetic"}, "run_times": {"this_property": ["HSE06 single point with band energies, 2 runs (16 atoms, 63 k-points, bands at 11 k-points, spin-polarised): 1.8 to 3.0 min each on 32 vCPUs (Intel Xeon).", "PBEsol+U single point, 2 runs (16 atoms, 8 k-points, spin-polarised): 15 to 21 s each on 4 vCPUs (Intel Xeon).", "PBEsol+U search for the lowest filling of the orbitals (16 atoms, 8 k-points, spin-polarised, light settings): 50 s on 4 vCPUs (Intel Xeon).", "Together these used 2.7 vCPU-hours."]}}